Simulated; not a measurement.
{"formula": "LaSnO", "space_group": "P4/nmm", "property": "band gap", "method": {"name": "HSE06, without phonons or spin–orbit coupling, but for the values that name the coupling", "program": "dft", "known_error": "In our tests HSE06 closed several narrow gaps, of up to 0.3 eV, and an optical one of 0.75 eV. A zero can also be false where the real crystal has a lower symmetry."}, "notes": ["The calculation keeps the crystal's symmetry, so it could miss a gap that needs orbitals or charges to order, or atoms to pair."], "structure": {"origin_choice": 2, "cell": {"a": 4.091, "c": 8.41}, "sites": [["La", "2c", 0.25, 0.25, 0.1432], ["Sn", "2c", 0.25, 0.25, 0.5702], ["O", "2a", 0.75, 0.25, 0]], "relaxed_in": "r²SCAN", "starting_structure": "a calculated one from the Alexandria database"}, "values": {"band_gap_eV": 0.0, "band_gap_with_spin_orbit_eV": 0.0}, "ground_state": {"method": "r²SCAN", "program": "dft", "energy_above_hull_meV_per_atom": 0, "band_gap_eV": 0.0, "band_gap_with_spin_orbit_eV": 0.0, "magnetic_order": "none"}, "notes_on_the_results": {"notes": ["When HSE06 is made self-consistent with spin–orbit coupling, there is still no gap."]}, "run_times": {"this_property": ["HSE06 single point with band energies (6 atoms, 128 k-points, bands at 4 k-points): 82 s on 16 vCPUs (AMD EPYC).", "r²SCAN+SOC single point with band energies (6 atoms, 192 k-points, with a search for the band edges over many further k-points): 9 s on 16 vCPUs (AMD EPYC).", "HSE06+SOC single point with band energies (6 atoms, 128 k-points, bands at 2 k-points): 4.6 min on 16 vCPUs (AMD EPYC).", "Together these used 98 vCPU-minutes."]}}